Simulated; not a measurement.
{"formula": "MoS2", "space_group": "P6_3/mmc", "property": "core-level binding energy in X-ray photoemission", "of": {"line": "S 2p3/2"}, "method": {"name": "HSE06 without the valence electrons' spin–orbit coupling, with a core electron taken out of one atom in a supercell of 54 atoms, and the valence electrons relaxed (ΔSCF)", "program": "dft", "known_error": "In our tests without moments, this calculation in HSE06 missed 25 measured lines of B to Ti by 0.45 eV on average, mostly on the low side."}, "notes": ["The hole leaves the supercell charged. The DFT code adds 0.14 eV for its periodic images, with the electrons' permittivity of 5.6 to 14.7 that it gives in r²SCAN.", "Counted from the valence band's top, an energy tells as much of that top as of the atom's charge, and a spectrum that is counted from the Fermi level would lie higher.", "The energies are the calculation's own, with no measured line to set their scale. In the supercell, the DFT code's search for a lower state of the electrons was off. Satellites, vibrations and surfaces are left out."], "caution": "The crystal's structure or ground state is in some doubt; see the notes after the results.", "structure": {"cell": {"a": 3.176, "c": 12.514}, "sites": [["Mo", "2b", 0, 0, 0.25], ["S", "4f", "1/3", "2/3", 0.1258]], "relaxed_in": "r²SCAN+rVV10", "starting_structure": "a calculated one from the Materials Project"}, "values": {"binding_energy_from_the_valence_band_top_eV": 161.39, "counted_from": "the valence band's top"}, "ground_state": {"method": "r²SCAN+rVV10", "program": "dft", "energy_above_hull_meV_per_atom": 5, "magnetic_order": "none"}, "notes_on_the_results": {"notes": ["The same calculation in plain r²SCAN gives 163.61 eV. Part of that difference is the core's own, and alike in all of the element's crystals.", "The remaining notes are on the crystal's structure and ground state.", "The crystal lies 5 meV per atom above another structure of this formula, a measured one (COD 1531960) in space group P6_3/mmc too but with its atoms arranged differently.", "At its size, the gap in r²SCAN+rVV10 is typically 20 to 40% too narrow, by our tests, and can be under half the real one."]}, "run_times": {"this_property": ["HSE06 single point (6 atoms, 162 k-points): 7 s on 16 vCPUs (AMD EPYC).", "r²SCAN DFPT permittivity and Born charges with their ground state (6 atoms, 363 k-points, 363-point k-mesh for the density and further k-points of its own for the field's response): 5 s on 16 vCPUs (AMD EPYC).", "pydefect, image-charge correction: 2 s on 4 vCPUs (AMD EPYC).", "HSE06 ΔSCF core-level binding energy from a ground state and a spin-polarised core-hole run (54 atoms, 18 k-points): 14 min on 32 vCPUs (AMD EPYC).", "r²SCAN+rVV10 single point (6 atoms, 162 k-points): 3 s on 4 vCPUs (AMD EPYC).", "r²SCAN single point (6 atoms, 162 k-points): 3 s on 4 vCPUs (AMD EPYC).", "r²SCAN ΔSCF core-level binding energy from a ground state and a spin-polarised core-hole run (54 atoms, 18 k-points): 45 s on 16 vCPUs (AMD EPYC).", "Together these used 7.9 vCPU-hours."]}}